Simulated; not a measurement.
{"formula": "Ba5(PO4)3F", "space_group": "P6_3/m", "property": "surface energy and band edges", "of": {"face": "(0 0 0 1)", "termination": "half a plane of Ba, with 3 O at 0.68 Å beneath it as cut"}, "method": {"name": "r²SCAN on a slab, with HSE06 for the band edges that are marked so", "program": "dft", "known_error": "In our tests on ten faces, ionisation energies were on average 0.4 eV off in HSE06 and 0.8 in r²SCAN, and up to 1.1 and 1.7 too low (MgO), and seven faces' affinities 0.3 and 0.4 eV off on average, and up to 0.9 and 1.2; the surface energy is untested."}, "notes": ["The band edges are the crystal's own, and leave out the face's states in the gap.", "The cut leaves half of one plane on each side, and a face that ends in a whole plane can have very different values.", "The cut breaks 13.4 Ba–O (2.74 to 2.75 Å) bonds per nm², for the two new faces together.", "The slab is bare and stoichiometric. A learned potential (PET-OMat) chose its cut and starting positions, from which r²SCAN relaxed it, with its middle held. A reconstruction may have been missed.", "The remaining notes are on the crystal's structure and ground state.", "The gap in r²SCAN is typically 20 to 30% too narrow, by our tests."], "values": {"surface_energy_J_per_m2": 0.51, "ionisation_energy_eV": 5.26, "electron_affinity_eV": -0.6, "ionisation_energy_hse06_eV": 6.05, "electron_affinity_hse06_eV": -0.87, "filled_surface_states_above_valence_top_eV": 0.17, "tensile_surface_stress_averaged_over_directions_N_per_m": 0.3, "outer_atoms_move_out_from_slab_middle_A": {"Ba": -0.16}}, "structure": {"cell": {"a": 10.186, "c": 7.757}, "sites": [["Ba", "4f", "1/3", "2/3", 0.0001], ["Ba", "6h", 0.2597, 0.0193, 0.25], ["P", "6h", 0.0339, 0.6317, 0.25], ["O", "6h", 0.1194, 0.5417, 0.25], ["O", "6h", 0.4797, 0.3406, 0.25], ["O", "12i", 0.0812, 0.7339, 0.0881], ["F", "2a", 0, 0, 0.25]], "relaxed_in": "r²SCAN", "starting_structure": "a calculated one from the Materials Project", "slab": {"atoms": 126, "thickness_A": 23.3, "surface_cell": {"a": 10.19, "b": 10.19, "gamma": 120.0}}}, "ground_state": {"method": "r²SCAN", "program": "dft", "energy_above_hull_meV_per_atom": 0, "magnetic_order": "none"}, "notes_on_the_results": {"notes": ["The slab's lowest empty level lies 0.9 eV below the crystal's conduction band. It isn't counted as a state of the face, since it is bound by under 0.7 eV, if at all, and so probably spreads into the vacuum.", "The remaining notes are on the crystal's structure and ground state.", "The crystal's relaxation began in space group P6_3 with 42 atoms in the primitive cell, and ended within 0.03 Å of the higher symmetry of space group P6_3/m."]}, "run_times": {"this_property": ["The learned potential PET-OMat, first guess at the structure, which DFT may not use (42 atoms): 14 s on 4 vCPUs (AMD EPYC).", "The learned potential PET-OMat, screening and relaxations of candidate slabs, 4 runs: from 4.1 min (at most 128 atoms, 1 face) to 12 min (at most 200 atoms, 5 faces) on 16 vCPUs, summing to 32 min.", "r²SCAN relaxation in a fixed cell, 5 runs (cell with vacuum): from 61 s (84 atoms, 4 k-points, 5 steps) to 2.4 min (84 atoms, 4 k-points, 8 steps) on 16 vCPUs, summing to 7.8 min.", "r²SCAN single point, 7 runs (cell with vacuum): from 27 s (84 atoms, 4 k-points) to 2.1 min (126 atoms, 6 k-points) on 16 vCPUs (Intel Xeon), summing to 6.8 min.", "r²SCAN single point, 3 runs (42 atoms): from 43 s (16 k-points) to 2.2 min (30 k-points) on 4 vCPUs (Intel Xeon), summing to 4.7 min.", "r²SCAN single point with band energies, 2 runs (126 atoms, cell with vacuum): 3.1 min (4 k-points, bands at 6 k-points) and 11 min (6 k-points, bands at 17 k-points) on 16 vCPUs (Intel Xeon).", "r²SCAN single point with band energies (42 atoms, 12 k-points, bands at 1 k-point): 27 s on 4 vCPUs (Intel Xeon).", "HSE06 single point, 3 runs: from 65 s (42 atoms, 12 k-points) to 3.4 min (84 atoms, 2 k-points, cell with vacuum) on 16 vCPUs (Intel Xeon), summing to 6.1 min.", "Together these used 18 vCPU-hours.", "These runs were for 3 cuts of its faces together."]}}